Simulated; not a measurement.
{"formula": "In3AlO6", "space_group": "R-3", "property": "large polarons", "method": {"name": "r²SCAN, by Fröhlich's model and Feynman's solution of it, from the band masses, the Born charges and the vibrations at Γ", "program": "dft", "known_error": "In our tests on six simple semiconductors and halides, the electrons' coupling lay within 20% of the value that follows from measurements in five (listed by Devreese, arXiv:cond-mat/0004497) and was half of it in CuCl (whose measured phonon we took from memory), and holes, edges of d or f bands and compounds of Pb, Bi or Po weren't tested."}, "notes": ["Spin–orbit coupling is left out. Where an edge is made of the levels of In, other than s levels, it can change that carrier's mass severalfold, and the other values change with the mass.", "Masses are in electron masses, at the polar phonons' energy from each band edge, and α is the Fröhlich coupling. The model leaves out short-range forces, which can trap a carrier whatever its α.", "Here k is in the reciprocal vectors of the cell that is given.", "The remaining notes are on the crystal's structure and ground state.", "The gap of an oxide of Zn, Cd, In or tetravalent Sn in r²SCAN is often half the real one."], "structure": {"cell": {"a": 8.849, "c": 10.463}, "sites": [["In", "18f", 0.0422, 0.2669, 0.2066], ["Al", "3a", 0, 0, 0], ["Al", "3b", 0, 0, 0.5], ["O", "18f", 0.0247, 0.1979, 0.4031], ["O", "18f", 0.0266, 0.1829, 0.8878]], "relaxed_in": "r²SCAN", "starting_structure": "a calculated one from the Alexandria database"}, "values": {"electron_frohlich_coupling": 1.06, "electron_polaron_binding_meV": 81, "electron_polaron_mass_m_e": 0.31, "hole_frohlich_coupling": 4.81, "hole_polaron_binding_meV": 388, "hole_polaron_mass_m_e": null, "mean_longitudinal_polar_phonon_meV": 75}, "ground_state": {"method": "r²SCAN", "program": "dft", "energy_above_hull_meV_per_atom": 25, "magnetic_order": "none"}, "notes_on_the_results": {"notes": ["ε∞ is 4.00 and ε₀ is 10.7, and 1/ε∞ − 1/ε₀, as a mean over directions, is 0.157. The longitudinal polar modes that screen most lie between 46 and 85 meV.", "Electrons, at Γ: the conductivity mass is 0.25, and α uses ⟨√m⟩² = 0.25. Summed over the polar modes, α is 1.06, and with a mean phonon of 75 meV the length √(ħ/2mω) is 14.3 Å. The polaron is bound by 80.8 meV, and its mass is 0.31.", "Holes, at the zone-boundary point k = (0.5, 0.5, 0): the conductivity mass is 4.3, and α uses ⟨√m⟩² = 5.1. Summed over the polar modes, α is 4.81, and with a mean phonon of 75 meV the length √(ħ/2mω) is 3.1 Å. The polaron is bound by 388 meV, and its mass is 18. With the band's anisotropy, the coupling adds to the polaron's mass, to first order, as α = 5.57 would in a round band. By direction and band, the masses run from about 2.1 to 16 or more, so one mass stands for them only roughly. The polaron's mass counts as no value, since at so strong a coupling it rises steeply with any error in α, and the carrier may trap itself. Many carriers would lie further from the edge than the band was followed, so the conductivity mass and the polaron's mass are rough.", "Each band within 0.12 eV of an edge is calculated out to 0.4 Å⁻¹ from it, and interpolated smoothly between the calculated directions. The conductivity mass is from the carriers' mean squared speed in those bands, by Boltzmann's weights. Their kT is set to two fifths of the phonons' energy, so that a parabolic band's current would be carried at that energy.", "For the coupling and the range of masses, a band is taken as a parabola in each direction, which understates α and the polaron's mass where it flattens further out. Where it doesn't reach the phonons' energy, the parabola is fitted where it comes nearest to that, and is rough. In the coupling, a split-off band counts by its Boltzmann factor at 300 K, or is left out if it's over 0.04 eV away and flat in some direction. A polaron's mass is the conductivity mass times the factor that Feynman's whole solution gives for the ellipsoid that best fits its band."]}, "run_times": {"this_property": ["r²SCAN DFPT Γ-point phonons, permittivity and Born charges with their ground state (20 atoms, 81 k-points, 200-point k-mesh for the field's response in a reduced basis): 13 min on 16 vCPUs (Intel Xeon).", "r²SCAN single point with band energies, 2 runs (20 atoms, 54 k-points): 9 s (bands at 189 k-points) and 11 s (bands at 77 k-points) on 16 vCPUs (AMD EPYC).", "r²SCAN single point with band energies, 2 runs (20 atoms, 54 k-points): 10 s (bands at 15 k-points) and 21 s (bands at 14 k-points) on 4 vCPUs (AMD EPYC).", "Together these used 3.5 vCPU-hours."]}}